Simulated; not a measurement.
{"formula": "Ba2PdBr6", "space_group": "P2_1/c", "property": "spin–orbit splittings at the band edges", "method": {"name": "r²SCAN with spin–orbit coupling", "program": "dft", "known_error": "In our tests on 11 semiconductors with no atom heavier than tellurium, r²SCAN's split-off energies were typically 5% under the measured ones (in Carrier and Wei, arXiv:cond-mat/0403409), while its gaps are usually too narrow, and its spin splittings have had only one test against measurement (Sakano et al., arXiv:1205.3005)."}, "notes": ["The bands, and so the gap, were made self-consistent with spin–orbit coupling, with no atom moved.", "The crystal has an inversion, which with time reversal keeps every level twofold, so no band's spins are split.", "Coordinates of k are in the reciprocal axes of the conventional cell.", "The remaining notes are on the crystal's structure and ground state.", "In our tests on compounds of Rh, Ir, Pd, Pt or Au with oxygen or a halogen, the gap in r²SCAN+rVV10 was typically 30 to 50% narrower than HSE06's, which may itself be too wide."], "values": {"r²SCAN_gap_without_the_coupling_eV": 1.22, "r²SCAN_gap_with_the_coupling_eV": 1.21, "valence_top_at": "Γ", "conduction_bottom_at": "near k = (0.25, 0.08, −0.67)", "valence_spin_splitting_meV": 0, "valence_spin_splitting_coefficient_α_eV_Å": 0, "conduction_spin_splitting_meV": 0, "conduction_spin_splitting_coefficient_α_eV_Å": 0}, "structure": {"cell": {"a": 6.491, "b": 8.981, "c": 11.861, "beta": 123.39}, "sites": [["Ba", "4e", 0.1668, 0.1223, 0.7369], ["Pd", "2a", 0, 0, 0], ["Br", "4e", 0.1312, 0.1617, 0.4506], ["Br", "4e", 0.2785, 0.6469, 0.4597], ["Br", "4e", 0.3303, 0.0128, 0.241]], "relaxed_in": "r²SCAN+rVV10", "starting_structure": "a calculated one from the Alexandria database"}, "ground_state": {"method": "r²SCAN+rVV10", "program": "dft", "energy_above_hull_meV_per_atom": 21, "magnetic_order": "none"}, "notes_on_the_results": {"notes": ["Without the coupling, neither edge is a threefold level that lies clear of the other bands, so no split-off energy is given."]}, "run_times": {"this_property": ["r²SCAN single point (18 atoms, 16 k-points): 14 s on 4 vCPUs (Intel Xeon).", "r²SCAN single point (18 atoms, 72 k-points): 10 s on 16 vCPUs (Intel Xeon).", "r²SCAN single point with band energies, 2 runs (18 atoms, 16 k-points): 12 s (bands at 24 k-points) and 19 s (bands at 69 k-points) on 16 vCPUs (Intel Xeon).", "r²SCAN+SOC single point with band energies (18 atoms, 16 k-points, with a search for the band edges over many further k-points): 34 s on 16 vCPUs (Intel Xeon).", "Together these used 21 vCPU-minutes."]}}